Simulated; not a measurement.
{"formula": "Ti2CrCoPt2Al2", "space_group": "P-4m2", "property": "magnetic moments under pressure", "method": {"name": "r²SCAN, from cells of slightly less and more volume with the shape and atoms relaxed, at 0 K", "program": "dft", "known_error": "In our tests of r²SCAN on three strongly magnetic metals, the net moment's fall with pressure was within 12% of the measured one in two of them, but three times too small in YFe₂, and in 29 crystals whose d ln m/d ln V was 1 or more, another meta-GGA found no magnetic order in half, and typically differed by a factor of two in the rest."}, "notes": ["The values leave out spin–orbit coupling.", "The remaining notes are on the crystal's structure and ground state.", "r²SCAN puts the magnetic metals Cr, Fe and Co too low in energy beside many of their compounds, so one that has been made can seem unstable, most of all where that element is among its competing phases.", "r²SCAN can give a metal moments that are too large, or that the real one lacks, and can choose the wrong order."], "values": {"log_moment_slope_with_log_volume": 2.28, "hydrostatic_bulk_modulus_GPa": 186}, "structure": {"cell": {"a": 4.276, "c": 6.102}, "sites": [["Ti", "2g", 0, 0.5, 0.2477], ["Cr", "1a", 0, 0, 0], ["Co", "1c", 0.5, 0.5, 0.5], ["Pt", "1b", 0.5, 0.5, 0], ["Pt", "1d", 0, 0, 0.5], ["Al", "2g", 0, 0.5, 0.7475]], "relaxed_in": "r²SCAN", "starting_structure": "a calculated one from the Open Quantum Materials Database"}, "ground_state": {"method": "r²SCAN", "program": "dft", "energy_above_hull_meV_per_atom": 33, "magnetic_order": "ferrimagnetic"}, "notes_on_the_results": {"notes": ["With 2% less and more volume (steps of 0.02 in ln V), and the shape and atoms relaxed, in the same magnetic order, the pressure changes by +3.90 and −3.56 GPa, which is a bulk modulus of 186 GPa. Each 1% of volume changes a by 0.33% and c by 0.34%.", "The integral of the spin density's size, which is 0.43 μB per atom, changes by −4.36% when squeezed and by +4.74% when stretched, so d ln m/d ln V is 2.28. The net moment changes by 0.000 and −0.001 μB per formula unit."]}, "run_times": {"this_property": ["r²SCAN relaxation in a fixed cell, 5 runs (8 atoms, 768 k-points, spin-polarised): from 15 s (3 steps) to 45 s (1 step) on 16 vCPUs, summing to 2.6 min."]}}